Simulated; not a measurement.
{"reaction": "[Pt(OH)₄(H₂O)₂] + C₂H₇NO ⇌ [Pt(C₂H₆NO)(OH)₃(H₂O)] + 2 H₂O", "what": "Exchange of hydroxide, oxide or water for C₂H₇NO, to give Pt(IV) with 1 × ethanolamine, at a net charge of 0", "ligand": {"name": "ethanolamine", "as_a_neutral_molecule": "C₂H₇NO", "SMILES_without_its_movable_protons,_and_with_its_donors_numbered": "[NH2:1]CC[O-:2]"}, "about": "An equilibrium in water at 25 °C and infinite dilution, of the sort that decides what wet etches, cleans and polishes dissolve and keep in solution. A complex here has one central atom, and is given in its lowest form found, with whatever number of bound waters that has. Ions and ligands are crossed to fill series, so many of these species would really precipitate, polymerise or react further, or form too slowly to be seen, and none of that is considered.", "series": ["Exchange of hydroxide, oxide or water for C₂H₇NO, to give M(IV) with 1 × ethanolamine, at a net charge of 0", "Exchange of hydroxide, oxide or water for L, with a charge of 0, to give Pt(IV) with 1 × L, at a net charge of 0", "Exchange of hydroxide, oxide or water for C₂H₇NO, to give Pt(IV) with n × ethanolamine, at a net charge of 0", "Exchange of hydroxide, oxide or water for C₂H₇NO, to give Pt(IV) with 1 × ethanolamine, at a net charge of q"], "method": {"solvent": "There are two models of the water, both inside a continuum. The fuller one gives each solute 12 explicit outer waters, beyond any that are bound to its centre. The other has no outer waters. The continuum has no hydrogen bonds, and hydrates small or highly charged ions too weakly, so without outer waters a reaction that neutralises charge is often too favourable by many powers of ten.", "structures": "The learned potential OrbMol-v2, with a cheap continuum and corrections from DFT, searched the number of bound waters, the donors, the protons' places, the shape and the conformation. The lowest forms were then relaxed in B3LYP-D4 by PySCF, in C-PCM water with SMD's radii, with def2-SVP on H to F, def2-TZVP on heavier atoms (less the main groups' f functions), and diffuse functions on N, chalcogens and halogens. They were ranked by their free energy in ωB97M-V, the main method, less 8 kJ/mol for each bound water, which is our estimate of its gain from outer waters. The lowest was given outer waters, as were any close second and any likely form with one or two more bound waters, which may last only among outer ones. The lowest of those was then taken, by that method and the potential's vibrations, or by DFT's own where those were in doubt. It's used in every method. The model with no outer waters uses the form from which that cluster was begun, which needn't be its own lowest. Except under its clusters, a species is described below as it is with no outer waters.", "outer_waters": "The learned potential searched about 250 arrangements of the outer waters on that form, and B3LYP-D4 relaxed the whole of the likeliest cluster in which the solute keeps its protons and ligands. Its vibrations are from one-sided differences of DFT's forces, less the potential's estimate of their anharmonic error. A solute X has the chemical potential of X(H₂O)₁₂, less that of (H₂O)₁₂ at a twelfth of the liquid's concentration. One minimum so stands for the liquid's many arrangements. Bound waters may come off as it relaxes, which leaves more than 12 outer ones, and those further ones are subtracted at water's own chemical potential. The solute's conformation isn't searched again among the waters, so it may keep an inner hydrogen bond that they would really open. A free ligand, or an ion with only water's ligands, usually has the mean of two or three independent searches. Any CCSD(T) value with outer waters is ωB97M-V's, plus what CCSD(T) changes in the reaction without them, in which each proton is for this counted as H₃O⁺ less H₂O. There is none if a species has another form among the waters.", "free_energies": "All methods share the terms for nuclear motion: a rigid rotor with B3LYP-D4's unscaled harmonic vibrations, from differences of its forces, with Grimme's free-rotor entropy for modes under about 100 cm⁻¹. Small imaginary wavenumbers, which waters' nearly free turns often give, count as real. The terms include the spin's multiplicity and the symmetry number, which for a complex and its clusters is that of its donors on the nearest ideal polyhedron, halved if it's chiral and its ligand isn't. A linear complex has the whole molecule's, if that is larger. Other forms, conformers and orbital degeneracy aren't counted. Solutes are at 1 mol/L, and water is the pure liquid.", "energies": "Final energies are single points by PySCF, in the def2-TZVPD basis with density fitting, in SMD's continuum of water at 25 °C, with SMD18's radii for Br and I and at least 2 Å for each metal. Elements past Kr have def2's scalar-relativistic core potentials, and there is no other relativity, no spin–orbit coupling and no counterpoise correction. The second continuum is C-PCM, with 1.2 times the van der Waals radii (1.32 Å for H, and at least 2.4 Å for metals) and no surface tensions. The values in a vacuum are on the same structures. There most ions with two or more negative charges don't bind their last electrons, which only the basis holds in. CCSD(T) is a composite estimate of its basis limit in a vacuum, with ωB97M-V's solvation energy added: Hartree–Fock in quadruple zeta, MP2's correlation extrapolated from triple and quadruple zeta (both by PySCF), and Psi4's DLPNO-CCSD(T) less its local MP2 in triple zeta, with its normal cut-offs, but for a tight one on pairs and looser ones on triples. The bases are jun-cc-pV(n+d)Z for H, B to F and Al to Cl, cc-pwCVnZ for the d block, and aug-cc-pwCVnZ less its highest diffuse shell for the heavier p block, with core potentials from Cu on. The d block's outer cores and the heavier p block's d shells are correlated, and other cores are frozen. On 14 small reactions of ours, the local approximation was 0.014 eV (0.6% of their mean size) from canonical CCSD(T) on average, and at most 0.04 eV (3%), and bound every complex a little too weakly.", "water": "With outer waters, a water molecule's chemical potential is the step from (H₂O)₁₂ to (H₂O)₁₃, by the means of about 16 searches of each. Without them, it's that of one molecule in the continuum, at 55.34 mol/L.", "properties": "Charges, spins and Wiberg's bond orders are of ωB97M-V's orbitals in SMD, in intrinsic atomic orbitals that are built on the free atoms' Hartree–Fock orbitals. The frontier levels are that calculation's too, where the lowest empty one is often a diffuse state, and the dipole is about the centre of mass.", "tests": "Of 464 species that were searched again with twice the starts, 13 came out over 14 kJ/mol lower with outer waters, which is 2.5 powers of ten in a constant, and 13 as much higher. The largest fall was 25 kJ/mol. Of 925 searches of outer waters on ions that had several, 1 ended over 25 kJ/mol above their middle one, or the lower of two. Such a stray is left out, but wouldn't be noticed in a complex with a ligand, which nearly always has only one. In 189 reactions with no outer waters, ωB97M-V/def2-QZVPPD was 2.9 kJ/mol from the main method on average (4.2% of their free energies' mean size). In 189 reactions with no outer waters, ωB97M-V by Psi4 was 0.9 kJ/mol from the main method on average (1.3% of their free energies' mean size).", "runs": "The runs below include those on rival forms, whose warnings needn't apply to the forms that are used."}, "results": [{"model": "with 12 outer waters", "equation": "[Pt(OH)₄(H₂O)₂] + C₂H₇NO ⇌ [Pt(C₂H₆NO)(OH)₃(H₂O)] + 2 H₂O", "known_error": "We found too few measured constants of this sort to check it. As a rough guide, this is the check of our binding constants. Against 553 binding constants that were measured, or follow from measured constants, ωB97M-V's values with 12 outer waters were 2.5 powers of ten off on average (50% of their mean size), with a mean error of +1.8.", "scatter": "Independent searches of one solute's outer waters scatter by about 6 kJ/mol, which here is a standard deviation of about 1.3 in the value.", "log₁₀ K of exchange": {"ωB97M-V": 13.5, "PBE0-D3(BJ)": 14.4, "r²SCAN-D4": 12.8, "CCSD(T)": 15.4}, "agreement": "The 4 methods agree in sign, and span 2.6, or 19% of ωB97M-V's value. They share the structures and the model of the water, whose errors aren't in that spread."}, {"model": "with no outer waters", "equation": "[Pt(OH)₄(H₂O)₂] + C₂H₇NO ⇌ [Pt(C₂H₆NO)(OH)₃(H₂O)] + 2 H₂O", "known_error": "We found too few measured constants of this sort to check it. As a rough guide, this is the check of our binding constants. Against 553 binding constants that were measured, or follow from measured constants, ωB97M-V's values with no outer waters were 9.3 powers of ten off on average (185% of their mean size), with a mean error of +9.3.", "log₁₀ K of exchange": {"ωB97M-V": 16.2, "PBE0-D3(BJ)": 17.1, "r²SCAN-D4": 16.6, "LC-ωPBE-D3(BJ)": 17.8, "CCSD(T)": 18.2}, "agreement": "The 5 methods agree in sign, and span 2.0, or 12% of ωB97M-V's value. They share the structures and the model of the water, whose errors aren't in that spread.", "in_another_continuum": {"ωB97M-V in C-PCM": 17.0}}], "free_energy's_parts_kJ_per_mol": {"ωB97M-V energy in a vacuum": -61.0, "ωB97M-V SMD solvation": -24.9, "B3LYP-D4 nuclear motion, with spin and symmetry": -6.9, "total with no outer waters": -92.7, "ωB97M-V change to the model with outer waters": 15.8, "total with 12 outer waters": -76.9}, "species": [{"species": "[Pt(OH)₄(H₂O)₂]", "spin": "singlet", "spins_tried": ["singlet"], "coordination_number": 6, "shape": "octahedral", "opposite_each_other": ["H₂O and OH", "H₂O and OH", "OH and OH"], "bonds_to_the_centre": [{"donor": "OH", "B3LYP-D4_lengths_Å": [1.96, 1.961, 2.013, 2.013], "ωB97M-V_bond_orders": [0.61, 0.61, 0.46, 0.46]}, {"donor": "H₂O", "B3LYP-D4_lengths_Å": [2.11, 2.11], "ωB97M-V_bond_orders": [0.27, 0.27]}], "ωB97M-V_charges_e": {"Pt": 1.73, "H₂O, on average": 0.2, "OH, on average": -0.53}, "most_positive_proton": {"on": "O", "ωB97M-V_charge_e": 0.446, "B3LYP-D4_bond_length_Å": 0.976}, "ωB97M-V_levels_eV": {"highest filled": -9.927, "lowest empty": 0.267}, "ωB97M-V_dipole_D": 5.08, "ωB97M-V_SMD_solvation_energy_kJ_per_mol": -150.3, "CCSD_T1_diagnostic": 0.0178, "B3LYP-D4_zero_point_energy_kJ_per_mol": 275.7, "symmetry_number": 2, "searched": {"relaxations by the learned potential": 264, "constitutions ranked by DFT": 6, "forms that DFT began to relax": 5}, "its_clusters_with_outer_waters": [{"hydrogen_bonds_given_to_the_outer_waters": 7, "hydrogen_bonds_taken_from_them": 9, "ωB97M-V_charge_on_them_e": -0.14, "B3LYP-D4_bonds_to_the_centre_Å": {"OH": [1.979, 1.993, 2.022, 2.022], "H₂O": [2.074, 2.089]}, "ωB97M-V_chemical_potential_less_that_with_no_outer_waters_kJ_per_mol": -37.2}, {"hydrogen_bonds_given_to_the_outer_waters": 7, "hydrogen_bonds_taken_from_them": 8, "ωB97M-V_charge_on_them_e": -0.11, "B3LYP-D4_bonds_to_the_centre_Å": {"OH": [1.987, 1.99, 2.021, 2.023], "H₂O": [2.07, 2.08]}, "ωB97M-V_chemical_potential_less_that_with_no_outer_waters_kJ_per_mol": -41.6}, {"hydrogen_bonds_given_to_the_outer_waters": 5, "hydrogen_bonds_taken_from_them": 8, "ωB97M-V_charge_on_them_e": -0.11, "B3LYP-D4_bonds_to_the_centre_Å": {"OH": [1.981, 1.986, 2.012, 2.028], "H₂O": [2.068, 2.076]}, "ωB97M-V_chemical_potential_less_that_with_no_outer_waters_kJ_per_mol": -37.9}]}, {"species": "C₂H₇NO", "spin": "singlet", "the_ligands'_movable_protons_are_on": {"alcohol O": 1}, "most_positive_proton": {"on": "O", "ωB97M-V_charge_e": 0.397, "B3LYP-D4_bond_length_Å": 0.97}, "ωB97M-V_most_negative_donor's_charge_e": -0.72, "ωB97M-V_levels_eV": {"highest filled": -9.259, "lowest empty": 1.244}, "ωB97M-V_dipole_D": 1.69, "ωB97M-V_SMD_solvation_energy_kJ_per_mol": -39.8, "CCSD_T1_diagnostic": 0.0097, "B3LYP-D4_zero_point_energy_kJ_per_mol": 255.5, "symmetry_number": 1, "searched": {"relaxations by the learned potential": 132, "constitutions ranked by DFT": 2, "forms that DFT began to relax": 4}, "its_clusters_with_outer_waters": [{"hydrogen_bonds_given_to_the_outer_waters": 1, "hydrogen_bonds_taken_from_them": 3, "ωB97M-V_charge_on_them_e": -0.17, "ωB97M-V_chemical_potential_less_that_with_no_outer_waters_kJ_per_mol": 5.1}, {"hydrogen_bonds_given_to_the_outer_waters": 2, "hydrogen_bonds_taken_from_them": 3, "ωB97M-V_charge_on_them_e": -0.16, "ωB97M-V_chemical_potential_less_that_with_no_outer_waters_kJ_per_mol": 7.3}, {"hydrogen_bonds_given_to_the_outer_waters": 1, "hydrogen_bonds_taken_from_them": 2, "ωB97M-V_charge_on_them_e": -0.12, "ωB97M-V_chemical_potential_less_that_with_no_outer_waters_kJ_per_mol": 11.8}]}, {"species": "[Pt(C₂H₆NO)(OH)₃(H₂O)]", "spin": "singlet", "spins_tried": ["singlet"], "coordination_number": 6, "shape": "octahedral", "opposite_each_other": ["H₂O and alcohol O of C₂H₆NO", "OH and OH", "OH and amine N of C₂H₆NO"], "bonds_to_the_centre": [{"donor": "alcohol O of C₂H₆NO", "B3LYP-D4_lengths_Å": [1.973], "ωB97M-V_bond_orders": [0.6]}, {"donor": "amine N of C₂H₆NO", "B3LYP-D4_lengths_Å": [2.074], "ωB97M-V_bond_orders": [0.41]}, {"donor": "OH", "B3LYP-D4_lengths_Å": [2.002, 2.016, 2.02], "ωB97M-V_bond_orders": [0.48, 0.46, 0.45]}, {"donor": "H₂O", "B3LYP-D4_lengths_Å": [2.114], "ωB97M-V_bond_orders": [0.27]}], "ωB97M-V_charges_e": {"Pt": 1.68, "C₂H₆NO": -0.12, "OH, on average": -0.58, "H₂O": 0.2}, "most_positive_proton": {"on": "O", "ωB97M-V_charge_e": 0.443, "B3LYP-D4_bond_length_Å": 0.976}, "ωB97M-V_levels_eV": {"highest filled": -9.492, "lowest empty": 0.44}, "ωB97M-V_dipole_D": 9.04, "ωB97M-V_SMD_solvation_energy_kJ_per_mol": -153.3, "CCSD_T1_diagnostic": 0.0173, "B3LYP-D4_zero_point_energy_kJ_per_mol": 410.1, "symmetry_number": 1, "searched": {"relaxations by the learned potential": 176, "constitutions ranked by DFT": 10, "forms that DFT began to relax": 9}, "other_forms": [{"form": "[Pt(C₂H₇NO)(OH)₄(H₂O)]", "spin": "singlet", "shape": "octahedral", "donors": {"amine N of C₂H₇NO": 1, "OH": 4, "H₂O": 1}, "the_ligands'_movable_protons_are_on": {"alcohol O": 1}, "free_energy_above_it_with_no_outer_waters_kJ_per_mol": {"ωB97M-V": 11.4, "PBE0-D3(BJ)": 7.5, "r²SCAN-D4": 6.1, "LC-ωPBE-D3(BJ)": 12.6}}, {"form": "[Pt(C₂H₇NO)(OH)₄]", "spin": "singlet", "shape": "octahedral", "donors": {"amine N of C₂H₇NO": 1, "alcohol OH of C₂H₇NO": 1, "OH": 4}, "the_ligands'_movable_protons_are_on": {"alcohol O, bound to the centre": 1}, "free_energy_above_it_with_no_outer_waters_kJ_per_mol": {"ωB97M-V": 8.8, "PBE0-D3(BJ)": 10.4, "r²SCAN-D4": 11.0, "LC-ωPBE-D3(BJ)": 8.5}}], "B3LYP-D4_harmonic_wavenumbers_cm⁻¹": "106 112 150 156 165 176 188 200 223 227 230 240 256 316 336 405 485 526 550 554 574 611 665 767 768 896 901 941 948 961 1024 1036 1064 1159 1190 1274 1310 1361 1406 1450 1456 1571 1595 3005 3078 3087 3147 3454 3526 3677 3745 3762 3767 3781", "B3LYP-D4_atoms_Å": "Pt 0.000 0.000 0.000; N 0.052 -1.743 -1.122; C -1.188 -2.513 -0.802; C -2.295 -1.493 -0.602; O -1.873 -0.514 0.343; H 0.891 -2.301 -0.932; H 0.075 -1.492 -2.116; H -1.001 -3.068 0.126; H -1.413 -3.223 -1.611; H -3.203 -1.977 -0.204; H -2.551 -1.021 -1.569; O -0.160 1.693 1.057; O -0.475 0.997 -1.692; O 2.025 0.510 -0.328; O 0.567 -1.002 1.655; H -0.071 1.425 1.985; H -0.789 1.871 -1.413; H 2.291 1.176 0.334; H 2.097 0.963 -1.190; H -0.247 -1.381 2.023", "forms_compared_with_outer_waters": {"about": "Each is from its own search, and as DFT left it. Their free energies are by ωB97M-V and the learned potential's vibrations, and are unsure by about 10 kJ/mol. ", "forms": [{"form": "[Pt(C₂H₆NO)(OH)₃(H₂O)]", "spin": "singlet", "shape": "octahedral", "donors": {"amine N of C₂H₆NO": 1, "alcohol O of C₂H₆NO": 1, "OH": 3, "H₂O": 1}, "free_energy_kJ_per_mol": 0}, {"form": "[Pt(C₂H₇NO)(OH)₄(H₂O)]", "spin": "singlet", "shape": "octahedral", "donors": {"amine N of C₂H₇NO": 1, "OH": 4, "H₂O": 1}, "the_ligands'_movable_protons_are_on": {"alcohol O": 1}, "free_energy_kJ_per_mol": 9}]}, "its_clusters_with_outer_waters": [{"hydrogen_bonds_given_to_the_outer_waters": 6, "hydrogen_bonds_taken_from_them": 7, "ωB97M-V_charge_on_them_e": -0.24, "B3LYP-D4_bonds_to_the_centre_Å": {"alcohol O of C₂H₆NO": [1.985], "amine N of C₂H₆NO": [2.062], "OH": [2.023, 2.024, 2.025], "H₂O": [2.091]}, "ωB97M-V_chemical_potential_less_that_with_no_outer_waters_kJ_per_mol": -33.1}], "the_first_cluster's_B3LYP-D4_atoms_Å": "Pt 0.000 0.000 0.000; N -0.300 -1.732 -1.078; C -1.405 -2.488 -0.423; C -2.399 -1.467 0.099; O -1.703 -0.502 0.889; H 0.564 -2.291 -1.096; H -0.556 -1.485 -2.049; H -0.974 -3.065 0.406; H -1.864 -3.180 -1.144; H -3.155 -1.947 0.741; H -2.919 -0.976 -0.743; O 0.265 1.697 1.073; O -0.981 1.031 -1.438; O 1.832 0.393 -0.928; O 1.012 -1.067 1.390; H -0.190 1.631 1.941; H -1.608 1.665 -1.033; H 2.392 0.929 -0.289; H 1.671 1.001 -1.716; H 0.344 -1.425 1.997; O -1.409 -0.564 -3.575; H -1.390 0.106 -2.847; H -0.710 -0.258 -4.193; O -2.650 3.146 -0.463; H -1.822 3.675 -0.314; H -3.193 3.652 -1.085; O 1.699 4.467 -1.874; H 2.543 4.386 -1.356; H 1.786 5.270 -2.409; O 0.728 0.506 -5.115; H 0.904 1.155 -4.391; H 0.438 1.042 -5.869; O 3.881 4.095 -0.306; H 3.601 3.294 0.204; H 4.672 3.819 -0.793; O -0.240 4.163 0.148; H -0.016 3.247 0.470; H 0.387 4.331 -0.589; O 2.888 1.909 0.971; H 1.907 1.964 1.164; H 3.222 1.247 1.620; O -1.185 1.898 3.482; H -1.191 1.122 4.063; H -2.013 1.819 2.944; O -3.257 1.530 1.718; H -3.156 2.195 1.002; H -2.730 0.758 1.383; O 2.216 -3.035 -0.023; H 3.005 -2.635 -0.419; H 1.844 -2.328 0.566; O 3.223 -0.221 2.669; H 3.910 -0.872 2.461; H 2.400 -0.560 2.221; O 1.030 1.995 -2.842; H 0.162 1.803 -2.384; H 1.275 2.919 -2.594"}], "run_times": ["a search by a learned potential (OrbMol-v2, with a cheap continuum), with single points by B3LYP-D4 in C-PCM water in PySCF, 3 runs (3 to 15 atoms): 18 to 106 s each on 8 vCPUs (AMD EPYC).", "relaxation of the likeliest forms by B3LYP-D4 in C-PCM water, in PySCF, 2 runs (15 to 23 atoms): 292 to 423 s each on 8 vCPUs (AMD EPYC).", "a search by a learned potential (OrbMol-v2, with a cheap continuum), with single points and forces by B3LYP-D4 in C-PCM water in PySCF, 2 runs (15 to 23 atoms): 138 to 386 s each on 8 vCPUs (AMD EPYC).", "relaxation of the likeliest forms by B3LYP-D4 in C-PCM water, in PySCF, 2 runs (3 to 11 atoms): 17 to 141 s each on 4 vCPUs (AMD EPYC, Intel Xeon).", "vibrations by B3LYP-D4 in C-PCM water, in PySCF, 2 runs (3 to 11 atoms): 5 to 93 s each on 4 vCPUs (AMD EPYC).", "def2-TZVPD single points in PySCF, in four functionals in SMD water, and in ωB97M-V also in C-PCM and a vacuum, 12 runs (3 to 23 atoms): 11 to 716 s each on 4 vCPUs (AMD EPYC, Intel Xeon).", "vibrations by B3LYP-D4 in C-PCM water, in PySCF, 4 runs (15 to 23 atoms): 176 to 706 s each on 16 vCPUs (AMD EPYC, Intel Xeon).", "a search of outer waters by a learned potential (OrbMol-v2, with a cheap continuum), 8 runs (47 to 59 atoms): 462 to 1,337 s each on 32 vCPUs (AMD EPYC, Intel Xeon).", "relaxation with outer waters by B3LYP-D4 in C-PCM water, in PySCF, 8 runs (47 to 59 atoms): 538 to 1,908 s each on 16 vCPUs (AMD EPYC, Intel Xeon).", "vibrations with outer waters by B3LYP-D4 in C-PCM water, in PySCF, 11 runs (47 to 56 atoms): 1,372 to 4,464 s each on 32 vCPUs (AMD EPYC, Intel Xeon).", "def2-TZVPD single points in PySCF, in three functionals in SMD water, 6 runs (47 to 51 atoms): 525 to 1,348 s each on 16 vCPUs (AMD EPYC, Intel Xeon).", "def2-TZVPD single points in PySCF, in three functionals in SMD water, 2 runs (56 to 59 atoms): 878 to 1,005 s each on 32 vCPUs (AMD EPYC, Intel Xeon)."]}